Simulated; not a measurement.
{"formula": "Al4SnS7", "space_group": "Pmn2_1", "property": "Mössbauer parameters", "of": {"nucleus": "119Sn"}, "method": {"name": "r²SCAN", "program": "dft", "known_error": "In our tests its isomer shifts missed 27 measured ones by 0.12 mm/s on average, and its splittings were typically a quarter off, and too large for tin(II)."}, "notes": ["The parameters are for atoms at rest. Velocities are for the γ ray of 23.87 keV. The splitting has the sign of eQVzz, for the excited level's tabulated quadrupole moment Q of −132 mb (Stone, IAEA, INDC(NDS)-0833, 2021).", "The isomer shift is against CaSnO₃ or SnO₂, from the density at the nucleus by a straight line that is fitted to the measured shifts of 27 sites. How well it ranks similar crystals hasn't been tested.", "Spin–orbit coupling is left out, which can move the gradients at and beside Sn. In our tests it moved some heavy elements' by next to nothing, and Bi's in Bi₂Se₃ by over half.", "The remaining notes are on the crystal's structure and ground state.", "The crystal lies 8 meV per atom above another structure of this formula, one built by analogy with a form of Ga₄SnS₇, in space group Pc.", "The gap in r²SCAN is typically 20 to 30% too narrow, by our tests."], "values": {"sites": {"Sn": {"isomer_shift_mm_per_s": 3.58, "quadrupole_splitting_mm_per_s": 1.18, "Vzz_1e21_V_per_m2": -13.9, "asymmetry": 0.43, "Vzz_axis": "at 48° to its shortest bond (to S)"}}}, "structure": {"cell": {"a": 14.981, "b": 6.389, "c": 5.983}, "sites": [["Al", "4b", 0.1231, 0.1596, 0], ["Al", "4b", 0.2465, 0.68, 0.0077], ["Sn", "2a", 0, 0.4821, 0.5304], ["S", "2a", 0, 0.3426, 0.1028], ["S", "4b", 0.1207, 0.1869, 0.6194], ["S", "4b", 0.1242, 0.8347, 0.1188], ["S", "4b", 0.2464, 0.338, 0.1242]], "relaxed_in": "r²SCAN", "starting_structure": "a calculated one from the Alexandria database"}, "ground_state": {"method": "r²SCAN", "program": "dft", "energy_above_hull_meV_per_atom": 8, "magnetic_order": "none"}, "notes_on_the_results": {"notes": ["By Löwdin's projections, Sn's valence shell holds 1.86 s and 1.51 p electrons, of which the p orbital along the axis of Vzz holds 0.63 electrons, and the two across it 0.44 each on average. These counts move charge from anions to cations, so they compare only between sites with like neighbours, and to about 0.03 electron. In our tests an imbalance of under 0.2 electron followed the gradient poorly. In a few test crystals an s electron was worth about +3.6 mm/s of shift, and a p electron −0.4."]}, "run_times": {"this_property": ["r²SCAN single point with electric field gradients (24 atoms, 80 k-points): 12 s on 16 vCPUs (AMD EPYC).", "r²SCAN single point (24 atoms, 80 k-points): 17 s on 16 vCPUs (AMD EPYC).", "Together these used 7.7 vCPU-minutes."]}}